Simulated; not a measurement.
{"film": "amorphous InGaZnO₄ of low density (5.24 g/cm³)", "defect": "one added H", "method": "Plane-wave PAW DFT in VASP 6.6.1, with the potentials In_d, Ga_d_GW, Zn, O and H, at 450 eV, in a periodic amorphous cell of about 72 metal atoms, made self-consistent at the one k-point (¼, ¼, ¼). Each run begins with a rough one in PBEsol, which in a charged cell gives a BRMIX warning, as it starts from neutral atoms. Every run is a single point at a structure that r²SCAN relaxed in our DFT code, in a cell that a learned potential had quenched. A defect's structure is a minimum from a search about one site. It needn't be the lowest there, nor its charge the stable one. The cell has one defect for about 100 O, and a uniform background cancels any charge. Its O are matched to the perfect film's by the least movement, which also names any vacant site, and a distance from the defect is from the nearest of that site and its H. The O K edge is the absorption of X-rays by one O's 1s electron, in the dipole approximation, as the mean of three polarisations. The cell is made self-consistent, without spin, with a whole 1s electron or half of one taken from that O and from the cell, in the meta-GGA r²SCAN or LAK. With that density held, the empty levels are found at four special k-points. A line's energy is its level, plus the cost in total energy of the whole hole in the same functional, plus one constant for each method, which puts crystalline ZnO's highest peak at 537.6 eV, the median of seven published spectra, which span 1.1 eV. Lines are Gaussians, 1 eV wide at half height, and there are no vibrations or excitations of a second electron. Everything is for 528 to 548 eV. The edge is where the cross-section first reaches 0.25 Mb, the mean energy is weighted by it, and a peak is a maximum that stands out by 3% of the highest. An initial-state shift is the depth of r²SCAN's 1s level with no hole, less the mean in the perfect cell. For that, the levels of the half of the atoms that lie furthest from the defect are aligned with the perfect cell's. The O is the hydroxyl's, or at a vacancy the one within 4 Å whose level the vacancy changes most, up or down. It's compared with the O at the same site of the perfect film. A film's spectrum would be the mean over all its O. The initial-state shifts aren't corrected for the charged defect's periodic images or background. In, Ga and Zn count as bonded to O within 2.65, 2.35 and 2.5 Å, and to H within 2.45, 2.2 and 2.25, and H to O within 1.3.", "film's_making": "The film is modelled by 8 cubic, periodic and stoichiometric cells of 168 atoms, with no surface and no hydrogen of their own. A learned potential cooled each from a melt, at 10 K/ps from 1,900 to 700 K, in a swollen box that it then released, which left it less dense, with wider voids. r²SCAN relaxed the cells to zero pressure, though a cube keeps a shear stress of about 1 GPa, and aged them: it put a vacancy (neutral, and +2) or a proton at each O, or a hydride beside each metal atom, relaxed, undid that and relaxed again, and kept any form that was over 0.04 eV lower with no O–O or metal–metal bond. A wider search can still find lower ones. A sputtered or ALD film isn't made so, and its structure may differ.", "known_errors": "At three sites in r²SCAN with a whole hole, a 3×3×3 mesh in place of the four k-points changed the cross-section by 1% on average, and moved the edge and peaks by at most 0.1 eV, though a faint peak can come or go. No larger cell was tried, and no second code has repeated a spectrum.", "lab_check": "Six measured peaks of crystalline β-Ga₂O₃, In₂O₃ and Mg(OH)₂ were compared with our nearest ones. On the scale that we had fixed beforehand, from the highest peaks of ZnO and MgO, r²SCAN's with a whole hole were 1.0 eV off on average, or 30% of the peaks' spacing, which misses our bar of 15%. That matched different peaks of MgO, so after seeing the spectra we set the scale here on ZnO alone. On it the miss is 0.5 eV (15%) with a whole hole in either functional, which is no fresh test. Half a hole does as well on the oxides, but gives no separate first peak in the hydroxide. The heights weren't checked, and we found no measured spectrum of a film like these or of a defect.", "series": "O K edges: added H atoms in amorphous InGaZnO₄ of low density (5.24 g/cm³)", "cell": {"name": "cell 1, site 110, from a later search", "atoms_with_no_defect": "In24 Ga24 Zn24 O96", "side_Å": 13.43, "film's_density_g/cm³": 5.24}, "charge": "+1", "hydrogen_is": "a hydroxyl", "atoms_within_4_Å_of_the_defect_or_described_below,_by_their_numbers_in_this_cell,_xyz_in_Å": "H 168: 0.00 0.00 0.00; O 107: 0.53 -0.81 -0.01; O 79: -0.54 1.04 1.89; Ga 31: 2.40 -0.37 0.25; Ga 30: 0.22 -0.59 2.56; O 72: -2.06 -1.64 -0.89; In 16: -0.68 -2.70 0.51; O 157: 2.51 1.46 0.09; O 81: 1.99 0.03 2.23; In 11: 1.43 2.13 1.79; O 129: -1.90 -1.70 1.95; Zn 71: -1.58 -1.15 -2.64; O 127: 2.64 -1.25 -1.62; O 153: 0.62 -2.38 2.31; Ga 32: -2.31 1.65 2.14; In 14: 1.11 -0.25 -3.37; O 110: 0.39 -2.18 -2.95; In 9: -3.46 -1.12 0.63; O 100: 1.72 1.63 -2.84; O 139: 0.98 -3.61 -0.30; Ga 29: 1.65 -2.87 -1.79; O 120: -3.65 0.80 1.20; O 121: -0.86 0.06 -3.87; O 155: 0.67 3.83 0.94", "about_this_form": ["The film doesn't go back once this defect is undone, so its changes include a lasting rearrangement."], "O": "atom 107", "is": "a hydroxyl's O", "neighbours_(and_how_many_O_each_metal_has)": "Ga at 1.94 Å (5 O), In at 2.31 Å (6 O); H at 0.968 Å", "from_the_defect_Å": 0.97, "in_the_perfect_film": "Ga at 1.89 Å (4 O), In at 2.06 Å (4 O), In at 2.22 Å (6 O)", "moved_from_there_Å": 0.33, "initial-state_shift_in_r²SCAN_eV": 0.58, "of_which_the_change_from_the_perfect_film_eV": 0.71, "absorption_in_the_perfect_film": {"cross-section_in_Mb_at_every_0.5_eV_from_528_eV": {"r²SCAN, whole hole": "0.00 0.00 0.00 0.00 0.02 0.09 0.20 0.33 0.51 0.69 0.86 1.06 0.98 0.71 0.55 0.49 0.48 0.51 0.55 0.62 0.68 0.67 0.65 0.64 0.63 0.65 0.67 0.59 0.48 0.42 0.38 0.35 0.34 0.33 0.35 0.34 0.34 0.35 0.35 0.37 0.39", "r²SCAN, half a hole": "0.00 0.00 0.00 0.01 0.03 0.10 0.20 0.35 0.53 0.63 0.87 1.13 1.11 0.88 0.69 0.61 0.59 0.58 0.65 0.73 0.76 0.77 0.73 0.70 0.77 0.86 0.86 0.73 0.59 0.51 0.46 0.43 0.41 0.42 0.41 0.40 0.39 0.38 0.39 0.41 0.45", "LAK, whole hole": "0.00 0.00 0.00 0.00 0.03 0.12 0.22 0.34 0.52 0.65 0.82 0.99 0.91 0.68 0.56 0.49 0.46 0.49 0.55 0.60 0.62 0.62 0.61 0.63 0.62 0.64 0.66 0.58 0.47 0.39 0.35 0.34 0.32 0.32 0.34 0.34 0.33 0.33 0.35 0.37 0.40"}, "peaks_in_eV_(and_Mb)": {"r²SCAN, whole hole": "533.6 (1.07), 538.1 (0.68), 540.8 (0.68)", "r²SCAN, half a hole": "533.7 (1.16), 538.3 (0.77), 540.7 (0.88)", "LAK, whole hole": "533.6 (1.00), 540.8 (0.67)"}, "edge_eV": {"r²SCAN, whole hole": 531.22, "r²SCAN, half a hole": 531.2, "LAK, whole hole": 531.15}, "mean_energy_eV": {"r²SCAN, whole hole": 538.43, "r²SCAN, half a hole": 538.6, "LAK, whole hole": 538.42}}, "absorption_with_the_defect": {"cross-section_in_Mb_at_every_0.5_eV_from_528_eV": {"r²SCAN, whole hole": "0.00 0.00 0.00 0.00 0.00 0.00 0.00 0.00 0.01 0.05 0.13 0.28 0.51 0.94 1.49 1.36 0.97 0.84 0.84 0.93 0.88 0.69 0.61 0.68 0.81 0.85 0.81 0.75 0.68 0.57 0.44 0.34 0.29 0.30 0.38 0.41 0.40 0.39 0.36 0.34 0.34", "r²SCAN, half a hole": "0.00 0.00 0.00 0.00 0.00 0.00 0.00 0.00 0.02 0.05 0.10 0.15 0.26 0.53 0.87 1.00 0.92 0.84 0.88 0.99 1.00 0.91 0.84 0.84 0.91 1.02 1.09 1.11 1.04 0.85 0.62 0.44 0.36 0.40 0.48 0.49 0.47 0.45 0.43 0.41 0.39", "LAK, whole hole": "0.00 0.00 0.00 0.00 0.00 0.00 0.00 0.00 0.03 0.09 0.20 0.40 0.62 0.95 1.28 1.15 0.91 0.84 0.86 0.91 0.84 0.66 0.57 0.61 0.75 0.82 0.82 0.74 0.67 0.59 0.47 0.37 0.31 0.31 0.37 0.39 0.38 0.38 0.36 0.34 0.33"}, "peaks_in_eV_(and_Mb)": {"r²SCAN, whole hole": "535.1 (1.54), 537.6 (0.94), 540.4 (0.85), 545.5 (0.41)", "r²SCAN, half a hole": "535.5 (1.00), 537.8 (1.01), 541.4 (1.11), 545.3 (0.49)", "LAK, whole hole": "535.1 (1.29), 537.6 (0.91), 540.7 (0.83), 545.3 (0.39)"}, "edge_eV": {"r²SCAN, whole hole": 533.41, "r²SCAN, half a hole": 533.98, "LAK, whole hole": 533.16}, "mean_energy_eV": {"r²SCAN, whole hole": 539.25, "r²SCAN, half a hole": 540.04, "LAK, whole hole": 539.24}}, "change_from_the_perfect_film_eV": {"edge": {"r²SCAN, whole hole": 2.19, "r²SCAN, half a hole": 2.78, "LAK, whole hole": 2.01}, "mean energy": {"r²SCAN, whole hole": 0.81, "r²SCAN, half a hole": 1.44, "LAK, whole hole": 0.83}}, "run_times": ["r²SCAN ground state, with core levels and field gradients, in VASP, 2 runs (168 to 169 atoms): 721 to 1,159 s each on 16 vCPUs (AMD EPYC, Intel Xeon).", "r²SCAN single point with a core hole, and its absorption at that density, in VASP, 2 runs (168 to 169 atoms): 2,403 to 2,742 s each on 16 vCPUs (AMD EPYC).", "r²SCAN single point with half a core hole, and its absorption at that density, in VASP, 2 runs (168 to 169 atoms): 2,170 to 3,713 s each on 16 vCPUs (Intel Xeon).", "LAK single point with a core hole, and its absorption at that density, in VASP, 2 runs (168 to 169 atoms): 2,330 to 2,707 s each on 16 vCPUs (AMD EPYC, Intel Xeon).", "LAK ground state, with core levels and field gradients, in VASP, 2 runs (168 to 169 atoms): 643 to 1,158 s each on 16 vCPUs (AMD EPYC, Intel Xeon)."]}